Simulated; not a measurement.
{"material": "amorphous Zn₀.₈Ti₀.₂O₁.₂ on GaN", "family": "amorphous insulators on GaN and silicon carbide", "design": {"channel": "GaN", "host": "Zn", "guest": "Ti", "share": 0.2, "nitrogen": 0}, "what": "one periodic stack of amorphous Zn₀.₈Ti₀.₂O₁.₂ and GaN(0001), with two interfaces", "formula": "Ga120Ti12Zn48H18N120O81", "method": "Quenched from the melt with the learned potential PET-MAD, and partly relaxed in r²SCAN with the channel's inner planes held. The barriers use this stack's line-up, HSE06 edges for the channel, and dielectric-dependent PBE0 edges for the vibrating glass. The channel is two mirrored halves, whose backs are capped with hydrogen and face each other across a gap.", "check_against_measurements": {"summary": "Barriers for holes were compared with 18 photoemission values from three groups, mostly of simple oxides on GaN. A change of insulator within one group's values was 0.63 eV off, against 1.03 eV for predicting no change, but among the metal oxides alone it was hardly better than predicting no change. Barriers for electrons failed the same check (1.6 eV off, no better than no change), and oxynitrides, the interface's own dipole and the other properties are unchecked.", "properties": {"barrier for holes": {"bar": "missed, with an error in a change of 0.63 eV, where 0.5 was allowed and predicting no change gives 1.03", "least_change_taken_as_resolved": "0.65 eV"}}, "failed": {"barrier for electrons": "an error in a change of 1.63 eV, against a bar of 0.50 and 1.60 for predicting no change"}}, "known_limit": "Against 12 measured cases on GaN and SiC, ten of this method's conduction edges were within about 0.8 eV, as often high as low. MgO's was about 3 eV too low, and that of an oxide of Al and Ti 1.5 eV too high. So a change in the barrier for electrons between insulators was no better than predicting none.", "caveats": ["By our own rule, a cell is partly crystallised if its cations' strongest Bragg peak is over half a perfect crystal's. Glassy ones have 0.15 to 0.4 of it, and some lie between.", "The hybrid's gaps of these glasses can miss those of real films by about 2 eV either way. Silica's is 9.9 eV against a measured 8.9 (Afanas'ev and Stesmans, 2000), and MgO's barriers on GaN are 2.3 eV for holes and 0.1 for electrons, against a measured 1.2 and 2.8 (Supardan and colleagues, 2019)."], "against_photoemission": "This very pair wasn't compared. In the check's ZnO on GaN, the barrier for holes is 0.71 eV below one group's measured value. This design may miss by another amount.", "quench_ps": 14.7, "partly_crystallised": false, "strongest_bragg_peak_of_the_cations": 0.418, "barriers_ev": {"electrons": 0.515, "holes": 0.294}, "r2scan_gap_at_one_k_point_ev": 1.613, "largest_force_left_ev_angstrom": 0.207, "structure_from_learned_potential": {"lattice_angstrom": [[9.567, 5.524, 0.0], [-9.567, 5.524, 0.0], [0.0, 0.0, 49.57]], "sites_fractional": [["Ga", 0.0005, 0.4997, 0.566], ["Ga", 0.1699, 0.8337, 0.565], ["Ga", 0.9972, 0.998, 0.5654], ["Ga", 0.1672, 0.3331, 0.5649], ["Ga", 0.3351, 0.6648, 0.5644], ["Ga", 0.3331, 0.1646, 0.5659], ["Ga", 0.5036, 0.4988, 0.5652], ["Ga", 0.6685, 0.8354, 0.5661], ["Ga", 0.5038, 0.0043, 0.5652], ["Ga", 0.67, 0.3337, 0.5662], ["Ga", 0.8363, 0.666, 0.5671], ["Ga", 0.8353, 0.1667, 0.5671], ["N", 0.1676, 0.6652, 0.5527], ["N", 0.3357, 0.0004, 0.5526], ["N", 0.166, 0.1646, 0.5531], ["N", 0.3361, 0.4983, 0.5524], ["N", 0.5015, 0.8348, 0.553], ["N", 0.5015, 0.3307, 0.5531], ["N", 0.6707, 0.6687, 0.5537], ["N", 0.833, 0.0011, 0.5529], ["N", 0.6712, 0.1686, 0.553], ["N", 0.8347, 0.501, 0.5532], ["N", 0.0009, 0.8324, 0.5532], ["N", 0.9998, 0.3329, 0.5531], ["Ga", 0.1664, 0.6662, 0.5135], ["Ga", 0.3338, 0.0002, 0.5134], ["Ga", 0.1667, 0.1662, 0.5136], ["Ga", 0.3338, 0.4996, 0.5133], ["Ga", 0.5005, 0.8338, 0.5136], ["Ga", 0.5003, 0.3327, 0.5137], ["Ga", 0.6677, 0.6672, 0.514], ["Ga", 0.8332, 0.0005, 0.5137], ["Ga", 0.6678, 0.1672, 0.5137], ["Ga", 0.8335, 0.5003, 0.5138], ["Ga", 0.9997, 0.8329, 0.5138], ["Ga", 0.9994, 0.333, 0.5138], ["N", 0.0, 0.5, 0.5007], ["N", 0.1667, 0.8333, 0.5007], ["N", 0.0, 0.0, 0.5007], ["N", 0.1667, 0.3333, 0.5007], ["N", 0.3333, 0.6667, 0.5007], ["N", 0.3333, 0.1667, 0.5007], ["N", 0.5, 0.5, 0.5007], ["N", 0.6667, 0.8333, 0.5007], ["N", 0.5, 0.0, 0.5007], ["N", 0.6667, 0.3333, 0.5007], ["N", 0.8333, 0.6667, 0.5007], ["N", 0.8333, 0.1667, 0.5007], ["Ga", 0.0, 0.5, 0.4612], ["Ga", 0.1667, 0.8333, 0.4612], ["Ga", 0.0, 0.0, 0.4612], ["Ga", 0.1667, 0.3333, 0.4612], ["Ga", 0.3333, 0.6667, 0.4612], ["Ga", 0.3333, 0.1667, 0.4612], ["Ga", 0.5, 0.5, 0.4612], ["Ga", 0.6667, 0.8333, 0.4612], ["Ga", 0.5, 0.0, 0.4612], ["Ga", 0.6667, 0.3333, 0.4612], ["Ga", 0.8333, 0.6667, 0.4612], ["Ga", 0.8333, 0.1667, 0.4612], ["N", 0.1667, 0.6667, 0.4483], ["N", 0.3333, 1.0, 0.4483], ["N", 0.1667, 0.1667, 0.4483], ["N", 0.3333, 0.5, 0.4483], ["N", 0.5, 0.8333, 0.4483], ["N", 0.5, 0.3333, 0.4483], ["N", 0.6667, 0.6667, 0.4483], ["N", 0.8333, 1.0, 0.4483], ["N", 0.6667, 0.1667, 0.4483], ["N", 0.8333, 0.5, 0.4483], ["N", 0.0, 0.8333, 0.4483], ["N", 1.0, 0.3333, 0.4483], ["Ga", 0.1667, 0.6667, 0.4088], ["Ga", 0.3333, 1.0, 0.4088], ["Ga", 0.1667, 0.1667, 0.4088], ["Ga", 0.3333, 0.5, 0.4088], ["Ga", 0.5, 0.8333, 0.4088], ["Ga", 0.5, 0.3333, 0.4088], ["Ga", 0.6667, 0.6667, 0.4088], ["Ga", 0.8333, 1.0, 0.4088], ["Ga", 0.6667, 0.1667, 0.4088], ["Ga", 0.8333, 0.5, 0.4088], ["Ga", 0.0, 0.8333, 0.4088], ["Ga", 1.0, 0.3333, 0.4088], ["N", 0.0, 0.5, 0.3959], ["N", 0.1667, 0.8333, 0.3959], ["N", 0.0, 0.0, 0.3959], ["N", 0.1667, 0.3333, 0.3959], ["N", 0.3333, 0.6667, 0.3959], ["N", 0.3333, 0.1667, 0.3959], ["N", 0.5, 0.5, 0.3959], ["N", 0.6667, 0.8333, 0.3959], ["N", 0.5, 0.0, 0.3959], ["N", 0.6667, 0.3333, 0.3959], ["N", 0.8333, 0.6667, 0.3959], ["N", 0.8333, 0.1667, 0.3959], ["Ga", 0.0, 0.5, 0.3564], ["Ga", 0.1667, 0.8333, 0.3564], ["Ga", 0.0, 0.0, 0.3564], ["Ga", 0.1667, 0.3333, 0.3564], ["Ga", 0.3333, 0.6667, 0.3564], ["Ga", 0.3333, 0.1667, 0.3564], ["Ga", 0.5, 0.5, 0.3564], ["Ga", 0.6667, 0.8333, 0.3564], ["Ga", 0.5, 0.0, 0.3564], ["Ga", 0.6667, 0.3333, 0.3564], ["Ga", 0.8333, 0.6667, 0.3564], ["Ga", 0.8333, 0.1667, 0.3564], ["N", 0.1667, 0.6667, 0.3435], ["N", 0.3333, 1.0, 0.3435], ["N", 0.1667, 0.1667, 0.3435], ["N", 0.3333, 0.5, 0.3435], ["N", 0.5, 0.8333, 0.3435], ["N", 0.5, 0.3333, 0.3435], ["N", 0.6667, 0.6667, 0.3435], ["N", 0.8333, 1.0, 0.3435], ["N", 0.6667, 0.1667, 0.3435], ["N", 0.8333, 0.5, 0.3435], ["N", 0.0, 0.8333, 0.3435], ["N", 1.0, 0.3333, 0.3435], ["H", 0.3333, 1.0, 0.323], ["H", 0.1667, 0.1667, 0.323], ["H", 0.3333, 0.5, 0.323], ["H", 0.5, 0.8333, 0.323], ["H", 0.6667, 0.6667, 0.323], ["H", 0.6667, 0.1667, 0.323], ["H", 0.8333, 0.5, 0.323], ["H", 0.0, 0.8333, 0.323], ["H", 1.0, 0.3333, 0.323], ["Ga", 0.0035, 0.5026, 0.999], ["Ga", 0.1687, 0.8355, 0.9988], ["Ga", 0.0029, 0.0018, 0.0026], ["Ga", 0.1686, 0.334, 0.9995], ["Ga", 0.3343, 0.6681, 0.0011], ["Ga", 0.3374, 0.1702, 0.0005], ["Ga", 0.5045, 0.5058, 0.9994], ["Ga", 0.6693, 0.8357, 0.0031], ["Ga", 0.5002, 0.0052, 0.9991], ["Ga", 0.6727, 0.339, 0.9992], ["Ga", 0.8326, 0.6703, 0.0007], ["Ga", 0.8346, 0.1674, 0.999], ["N", 0.1685, 0.6697, 0.0127], ["N", 0.3339, 0.0015, 0.0126], ["N", 0.1712, 0.1701, 0.0135], ["N", 0.3359, 0.5016, 0.0126], ["N", 0.5004, 0.8382, 0.0128], ["N", 0.5053, 0.3386, 0.0121], ["N", 0.667, 0.6677, 0.0141], ["N", 0.8359, 0.0039, 0.014], ["N", 0.6681, 0.1701, 0.0119], ["N", 0.8366, 0.5039, 0.0124], ["N", 0.0023, 0.8329, 0.0131], ["N", 0.0013, 0.3345, 0.012], ["Ga", 0.1665, 0.6671, 0.0521], ["Ga", 0.3332, 0.9998, 0.0521], ["Ga", 0.1678, 0.1678, 0.0526], ["Ga", 0.3338, 0.4999, 0.0522], ["Ga", 0.4996, 0.8343, 0.0525], ["Ga", 0.5011, 0.3343, 0.052], ["Ga", 0.6665, 0.666, 0.053], ["Ga", 0.8339, 0.0013, 0.053], ["Ga", 0.6669, 0.1671, 0.0518], ["Ga", 0.8339, 0.5002, 0.052], ["Ga", 0.0006, 0.8328, 0.0525], ["Ga", 0.0002, 0.3335, 0.0518], ["N", 0.0, 0.5, 0.0653], ["N", 0.1667, 0.8333, 0.0653], ["N", 0.0, 0.0, 0.0653], ["N", 0.1667, 0.3333, 0.0653], ["N", 0.3333, 0.6667, 0.0653], ["N", 0.3333, 0.1667, 0.0653], ["N", 0.5, 0.5, 0.0653], ["N", 0.6667, 0.8333, 0.0653], ["N", 0.5, 0.0, 0.0653], ["N", 0.6667, 0.3333, 0.0653], ["N", 0.8333, 0.6667, 0.0653], ["N", 0.8333, 0.1667, 0.0653], ["Ga", 0.0, 0.5, 0.1048], ["Ga", 0.1667, 0.8333, 0.1048], ["Ga", 0.0, 0.0, 0.1048], ["Ga", 0.1667, 0.3333, 0.1048], ["Ga", 0.3333, 0.6667, 0.1048], ["Ga", 0.3333, 0.1667, 0.1048], ["Ga", 0.5, 0.5, 0.1048], ["Ga", 0.6667, 0.8333, 0.1048], ["Ga", 0.5, 0.0, 0.1048], ["Ga", 0.6667, 0.3333, 0.1048], ["Ga", 0.8333, 0.6667, 0.1048], ["Ga", 0.8333, 0.1667, 0.1048], ["N", 0.1667, 0.6667, 0.1177], ["N", 0.3333, 1.0, 0.1177], ["N", 0.1667, 0.1667, 0.1177], ["N", 0.3333, 0.5, 0.1177], ["N", 0.5, 0.8333, 0.1177], ["N", 0.5, 0.3333, 0.1177], ["N", 0.6667, 0.6667, 0.1177], ["N", 0.8333, 1.0, 0.1177], ["N", 0.6667, 0.1667, 0.1177], ["N", 0.8333, 0.5, 0.1177], ["N", 0.0, 0.8333, 0.1177], ["N", 1.0, 0.3333, 0.1177], ["Ga", 0.1667, 0.6667, 0.1572], ["Ga", 0.3333, 1.0, 0.1572], ["Ga", 0.1667, 0.1667, 0.1572], ["Ga", 0.3333, 0.5, 0.1572], ["Ga", 0.5, 0.8333, 0.1572], ["Ga", 0.5, 0.3333, 0.1572], ["Ga", 0.6667, 0.6667, 0.1572], ["Ga", 0.8333, 1.0, 0.1572], ["Ga", 0.6667, 0.1667, 0.1572], ["Ga", 0.8333, 0.5, 0.1572], ["Ga", 0.0, 0.8333, 0.1572], ["Ga", 1.0, 0.3333, 0.1572], ["N", 0.0, 0.5, 0.1701], ["N", 0.1667, 0.8333, 0.1701], ["N", 0.0, 0.0, 0.1701], ["N", 0.1667, 0.3333, 0.1701], ["N", 0.3333, 0.6667, 0.1701], ["N", 0.3333, 0.1667, 0.1701], ["N", 0.5, 0.5, 0.1701], ["N", 0.6667, 0.8333, 0.1701], ["N", 0.5, 0.0, 0.1701], ["N", 0.6667, 0.3333, 0.1701], ["N", 0.8333, 0.6667, 0.1701], ["N", 0.8333, 0.1667, 0.1701], ["Ga", 0.0, 0.5, 0.2096], ["Ga", 0.1667, 0.8333, 0.2096], ["Ga", 0.0, 0.0, 0.2096], ["Ga", 0.1667, 0.3333, 0.2096], ["Ga", 0.3333, 0.6667, 0.2096], ["Ga", 0.3333, 0.1667, 0.2096], ["Ga", 0.5, 0.5, 0.2096], ["Ga", 0.6667, 0.8333, 0.2096], ["Ga", 0.5, 0.0, 0.2096], ["Ga", 0.6667, 0.3333, 0.2096], ["Ga", 0.8333, 0.6667, 0.2096], ["Ga", 0.8333, 0.1667, 0.2096], ["N", 0.1667, 0.6667, 0.2225], ["N", 0.3333, 1.0, 0.2225], ["N", 0.1667, 0.1667, 0.2225], ["N", 0.3333, 0.5, 0.2225], ["N", 0.5, 0.8333, 0.2225], ["N", 0.5, 0.3333, 0.2225], ["N", 0.6667, 0.6667, 0.2225], ["N", 0.8333, 1.0, 0.2225], ["N", 0.6667, 0.1667, 0.2225], ["N", 0.8333, 0.5, 0.2225], ["N", 0.0, 0.8333, 0.2225], ["N", 1.0, 0.3333, 0.2225], ["H", 0.3333, 1.0, 0.2431], ["H", 0.1667, 0.1667, 0.2431], ["H", 0.3333, 0.5, 0.2431], ["H", 0.5, 0.8333, 0.2431], ["H", 0.6667, 0.6667, 0.2431], ["H", 0.6667, 0.1667, 0.2431], ["H", 0.8333, 0.5, 0.2431], ["H", 0.0, 0.8333, 0.2431], ["H", 1.0, 0.3333, 0.2431], ["O", 0.1635, 0.089, 0.8492], ["Ti", 0.3551, 0.7403, 0.7181], ["O", 0.5629, 0.7763, 0.9202], ["O", 0.3394, 0.6612, 0.6018], ["Zn", 0.6184, 0.3255, 0.8247], ["O", 0.5447, 0.1502, 0.7052], ["Zn", 0.1711, 0.0335, 0.8854], ["Zn", 0.1745, 0.6672, 0.6193], ["Zn", 0.0096, 0.343, 0.6227], ["O", 0.9805, 0.9887, 0.6028], ["O", 0.4849, 0.6088, 0.649], ["O", 0.2671, 0.0869, 0.695], ["O", 0.3249, 0.1571, 0.6033], ["O", 0.1433, 0.9409, 0.6496], ["Zn", 0.4225, 0.7222, 0.6658], ["Zn", 0.7965, 0.8432, 0.7992], ["Ti", 0.2779, 0.4005, 0.6734], ["O", 0.9656, 0.6741, 0.9187], ["O", 0.6678, 0.8309, 0.966], ["Ti", 0.8567, 0.6782, 0.8883], ["O", 0.0666, 0.8225, 0.8743], ["O", 0.9737, 0.922, 0.6956], ["O", 0.6753, 0.5935, 0.9096], ["O", 0.8496, 0.9463, 0.7681], ["Zn", 0.0599, 0.5073, 0.6777], ["Zn", 0.8551, 0.53, 0.9462], ["Zn", 0.171, 0.6678, 0.9457], ["Zn", 0.4958, 0.3282, 0.6224], ["Zn", 0.3686, 0.0338, 0.7257], ["Zn", 0.5776, 0.303, 0.7349], ["O", 0.4426, 0.3927, 0.6951], ["Zn", 0.5935, 0.5038, 0.7885], ["Ti", 0.8388, 0.5032, 0.6305], ["O", 0.0276, 0.5683, 0.7615], ["Zn", 0.1704, 0.8003, 0.6684], ["Zn", 0.9065, 0.4084, 0.7403], ["O", 0.6865, 0.0357, 0.6465], ["O", 0.8237, 0.3329, 0.644], ["O", 0.351, 0.1775, 0.963], ["O", 0.5923, 0.5398, 0.7515], ["O", 0.3371, 0.6679, 0.9631], ["O", 0.314, 0.393, 0.7459], ["O", 0.1663, 0.3354, 0.6022], ["Zn", 0.3487, 0.2487, 0.8394], ["O", 0.8167, 0.1461, 0.9618], ["Zn", 0.1705, 0.1671, 0.9484], ["O", 0.8039, 0.0498, 0.6995], ["O", 0.0065, 0.0038, 0.9658], ["O", 0.6446, 0.6643, 0.8141], ["Zn", 0.3079, 0.2696, 0.777], ["Zn", 0.9372, 0.6385, 0.7829], ["Zn", 0.9591, 0.9249, 0.7408], ["Ti", 0.8318, 0.9959, 0.6302], ["O", 0.3376, 0.5646, 0.6973], ["O", 0.3912, 0.1919, 0.7477], ["Zn", 0.3358, 0.5, 0.9475], ["O", 0.1411, 0.2441, 0.69], ["Zn", 0.2592, 0.2229, 0.7235], ["Ti", 0.4549, 0.5391, 0.7295], ["O", 0.8955, 0.2297, 0.7481], ["Zn", 0.4951, 0.4519, 0.8924], ["O", 0.4143, 0.4235, 0.8578], ["Ti", 0.6711, 0.1772, 0.6286], ["O", 0.0016, 0.5033, 0.6035], ["O", 0.0081, 0.5188, 0.9621], ["O", 0.9993, 0.6172, 0.6503], ["O", 0.5151, 0.2106, 0.8533], ["O", 0.2747, 0.7062, 0.9091], ["O", 0.9373, 0.7687, 0.8095], ["Zn", 0.6794, 0.177, 0.9442], ["Zn", 0.7127, 0.8688, 0.8544], ["O", 0.6808, 0.335, 0.6035], ["O", 0.6882, 0.5012, 0.6466], ["O", 0.6664, 0.8424, 0.6038], ["O", 0.0626, 0.1261, 0.7353], ["Zn", 0.5046, 0.5915, 0.8403], ["O", 0.814, 0.6737, 0.9631], ["O", 0.8408, 0.9891, 0.8286], ["O", 0.4479, 0.3247, 0.8051], ["O", 0.5169, 0.7441, 0.8634], ["Ti", 0.6947, 0.7094, 0.9388], ["O", 0.8283, 0.794, 0.8649], ["O", 0.8401, 0.8594, 0.9241], ["Zn", 0.6372, 0.0561, 0.6917], ["O", 0.4963, 0.0078, 0.9603], ["Zn", 0.323, 0.0129, 0.9406], ["O", 0.807, 0.5394, 0.8658], ["Zn", 0.0132, 0.853, 0.941], ["O", 0.6861, 0.3502, 0.9604], ["Zn", 0.0321, 0.1164, 0.8253], ["Zn", 0.3367, 0.0, 0.6232], ["Ti", 0.9574, 0.1996, 0.7157], ["Ti", 0.1042, 0.0489, 0.6758], ["Zn", 0.458, 0.2246, 0.6799], ["Zn", 0.0144, 0.8783, 0.8413], ["Zn", 0.4933, 0.8423, 0.6173], ["O", 0.4385, 0.6855, 0.7427], ["Zn", 0.1946, 0.7967, 0.8925], ["Zn", 0.0108, 0.8394, 0.6192], ["O", 0.5162, 0.5172, 0.9609], ["O", 0.4803, 0.2905, 0.9099], ["Zn", 0.7728, 0.862, 0.69], ["O", 0.4907, 0.8574, 0.6952], ["O", 0.1752, 0.8403, 0.9606], ["O", 0.1742, 0.8349, 0.6022], ["O", 0.9778, 0.3647, 0.7035], ["Zn", 0.9739, 0.1465, 0.7715], ["O", 0.513, 0.1736, 0.6452], ["O", 0.3516, 0.9996, 0.8989], ["Zn", 0.3428, 0.496, 0.6192], ["O", 0.1641, 0.4519, 0.6516], ["Zn", 0.5137, 0.3464, 0.9475], ["O", 0.0033, 0.1019, 0.6476], ["O", 0.3282, 0.8067, 0.6447], ["O", 0.8377, 0.1651, 0.605], ["O", 0.1552, 0.0343, 0.9223], ["O", 0.1658, 0.6862, 0.6981], ["Zn", 0.506, 0.8442, 0.9512], ["Zn", 0.0976, 0.7161, 0.7351], ["O", 0.1863, 0.3329, 0.9623], ["O", 0.5142, 0.0187, 0.6028], ["Zn", 0.5968, 0.5506, 0.6744], ["Zn", 0.7668, 0.6148, 0.7293], ["O", 0.1314, 0.2129, 0.7951], ["O", 0.6519, 0.1658, 0.9063], ["O", 0.3663, 0.5109, 0.9086], ["O", 0.665, 0.6761, 0.7042], ["Zn", 0.661, 0.6684, 0.6232], ["O", 0.845, 0.6641, 0.6054], ["Zn", 0.8454, 0.0016, 0.9493], ["Ti", 0.5119, 0.1674, 0.8901], ["Zn", 0.1658, 0.1728, 0.6197], ["O", 0.7811, 0.8384, 0.649], ["Zn", 0.7894, 0.6163, 0.832], ["O", 0.747, 0.4733, 0.8032], ["O", 0.946, 0.75, 0.7443], ["O", 0.7572, 0.4363, 0.7278], ["Ti", 0.4235, 0.6852, 0.8971], ["O", 0.3228, 0.3125, 0.6461], ["O", 0.511, 0.4957, 0.6024], ["O", 0.3028, 0.8512, 0.7374]]}, "structure_after_r2scan": {"lattice_angstrom": [[9.567, 5.524, 0.0], [-9.567, 5.524, 0.0], [0.0, 0.0, 49.57]], "sites_fractional": [["Ga", 0.9972, 0.4984, 0.5662], ["Ga", 0.1665, 0.8326, 0.5651], ["Ga", 0.994, 0.9968, 0.5655], ["Ga", 0.1643, 0.3321, 0.565], ["Ga", 0.3326, 0.6641, 0.5646], ["Ga", 0.3297, 0.1635, 0.5662], ["Ga", 0.5003, 0.4974, 0.5656], ["Ga", 0.6655, 0.8342, 0.5659], ["Ga", 0.5003, 0.003, 0.5653], ["Ga", 0.6665, 0.3319, 0.5664], ["Ga", 0.8323, 0.6639, 0.5673], ["Ga", 0.8324, 0.1654, 0.5672], ["N", 0.1648, 0.6643, 0.5529], ["N", 0.3326, 0.9996, 0.5527], ["N", 0.1632, 0.1637, 0.5531], ["N", 0.3335, 0.4976, 0.5526], ["N", 0.4988, 0.8341, 0.553], ["N", 0.4986, 0.3296, 0.5533], ["N", 0.6674, 0.667, 0.5537], ["N", 0.8303, 0.0001, 0.5528], ["N", 0.6683, 0.1673, 0.5531], ["N", 0.8315, 0.4993, 0.5533], ["N", 0.9974, 0.8308, 0.5533], ["N", 0.9971, 0.3321, 0.5532], ["Ga", 0.1661, 0.6661, 0.5136], ["Ga", 0.3334, 0.0002, 0.5135], ["Ga", 0.1664, 0.1662, 0.5138], ["Ga", 0.3335, 0.4996, 0.5134], ["Ga", 0.5002, 0.8338, 0.5137], ["Ga", 0.5, 0.3326, 0.5139], ["Ga", 0.6673, 0.667, 0.5141], ["Ga", 0.8329, 0.0005, 0.5137], ["Ga", 0.6675, 0.1671, 0.5139], ["Ga", 0.8331, 0.5001, 0.514], ["Ga", 0.9992, 0.8327, 0.5139], ["Ga", 0.9991, 0.333, 0.5139], ["N", 0.0, 0.5, 0.5007], ["N", 0.1667, 0.8333, 0.5007], ["N", 0.0, 0.0, 0.5007], ["N", 0.1667, 0.3333, 0.5007], ["N", 0.3333, 0.6667, 0.5007], ["N", 0.3333, 0.1667, 0.5007], ["N", 0.5, 0.5, 0.5007], ["N", 0.6667, 0.8333, 0.5007], ["N", 0.5, 0.0, 0.5007], ["N", 0.6667, 0.3333, 0.5007], ["N", 0.8333, 0.6667, 0.5007], ["N", 0.8333, 0.1667, 0.5007], ["Ga", 0.0, 0.5, 0.4612], ["Ga", 0.1667, 0.8333, 0.4612], ["Ga", 0.0, 0.0, 0.4612], ["Ga", 0.1667, 0.3333, 0.4612], ["Ga", 0.3333, 0.6667, 0.4612], ["Ga", 0.3333, 0.1667, 0.4612], ["Ga", 0.5, 0.5, 0.4612], ["Ga", 0.6667, 0.8333, 0.4612], ["Ga", 0.5, 0.0, 0.4612], ["Ga", 0.6667, 0.3333, 0.4612], ["Ga", 0.8333, 0.6667, 0.4612], ["Ga", 0.8333, 0.1667, 0.4612], ["N", 0.1667, 0.6667, 0.4483], ["N", 0.3333, 1.0, 0.4483], ["N", 0.1667, 0.1667, 0.4483], ["N", 0.3333, 0.5, 0.4483], ["N", 0.5, 0.8333, 0.4483], ["N", 0.5, 0.3333, 0.4483], ["N", 0.6667, 0.6667, 0.4483], ["N", 0.8333, 1.0, 0.4483], ["N", 0.6667, 0.1667, 0.4483], ["N", 0.8333, 0.5, 0.4483], ["N", 0.0, 0.8333, 0.4483], ["N", 1.0, 0.3333, 0.4483], ["Ga", 0.1667, 0.6667, 0.4088], ["Ga", 0.3333, 1.0, 0.4088], ["Ga", 0.1667, 0.1667, 0.4088], ["Ga", 0.3333, 0.5, 0.4088], ["Ga", 0.5, 0.8333, 0.4088], ["Ga", 0.5, 0.3333, 0.4088], ["Ga", 0.6667, 0.6667, 0.4088], ["Ga", 0.8333, 1.0, 0.4088], ["Ga", 0.6667, 0.1667, 0.4088], ["Ga", 0.8333, 0.5, 0.4088], ["Ga", 0.0, 0.8333, 0.4088], ["Ga", 1.0, 0.3333, 0.4088], ["N", 0.0, 0.5, 0.3959], ["N", 0.1667, 0.8333, 0.3959], ["N", 0.0, 0.0, 0.3959], ["N", 0.1667, 0.3333, 0.3959], ["N", 0.3333, 0.6667, 0.3959], ["N", 0.3333, 0.1667, 0.3959], ["N", 0.5, 0.5, 0.3959], ["N", 0.6667, 0.8333, 0.3959], ["N", 0.5, 0.0, 0.3959], ["N", 0.6667, 0.3333, 0.3959], ["N", 0.8333, 0.6667, 0.3959], ["N", 0.8333, 0.1667, 0.3959], ["Ga", 0.0, 0.5, 0.3564], ["Ga", 0.1667, 0.8333, 0.3564], ["Ga", 0.0, 0.0, 0.3564], ["Ga", 0.1667, 0.3333, 0.3564], ["Ga", 0.3333, 0.6667, 0.3564], ["Ga", 0.3333, 0.1667, 0.3564], ["Ga", 0.5, 0.5, 0.3564], ["Ga", 0.6667, 0.8333, 0.3564], ["Ga", 0.5, 0.0, 0.3564], ["Ga", 0.6667, 0.3333, 0.3564], ["Ga", 0.8333, 0.6667, 0.3564], ["Ga", 0.8333, 0.1667, 0.3564], ["N", 0.1667, 0.6667, 0.3435], ["N", 0.3333, 1.0, 0.3435], ["N", 0.1667, 0.1667, 0.3435], ["N", 0.3333, 0.5, 0.3435], ["N", 0.5, 0.8333, 0.3435], ["N", 0.5, 0.3333, 0.3435], ["N", 0.6667, 0.6667, 0.3435], ["N", 0.8333, 1.0, 0.3435], ["N", 0.6667, 0.1667, 0.3435], ["N", 0.8333, 0.5, 0.3435], ["N", 0.0, 0.8333, 0.3435], ["N", 1.0, 0.3333, 0.3435], ["H", 0.3333, 1.0, 0.323], ["H", 0.1667, 0.1667, 0.323], ["H", 0.3333, 0.5, 0.323], ["H", 0.5, 0.8333, 0.323], ["H", 0.6667, 0.6667, 0.323], ["H", 0.6667, 0.1667, 0.323], ["H", 0.8333, 0.5, 0.323], ["H", 0.0, 0.8333, 0.323], ["H", 1.0, 0.3333, 0.323], ["Ga", 0.0031, 0.5019, 0.999], ["Ga", 0.1679, 0.8336, 0.9988], ["Ga", 0.003, 0.0005, 0.0025], ["Ga", 0.1676, 0.3312, 0.9991], ["Ga", 0.333, 0.6667, 0.0008], ["Ga", 0.3355, 0.168, 0.0005], ["Ga", 0.5039, 0.5047, 0.9994], ["Ga", 0.6682, 0.834, 0.0031], ["Ga", 0.5015, 0.0039, 0.9997], ["Ga", 0.6722, 0.3374, 0.9995], ["Ga", 0.8314, 0.6691, 0.0005], ["Ga", 0.8348, 0.1669, 0.9992], ["N", 0.1679, 0.6686, 0.0129], ["N", 0.3337, 0.0002, 0.0126], ["N", 0.1705, 0.1686, 0.0137], ["N", 0.3347, 0.5, 0.0125], ["N", 0.4996, 0.8361, 0.0131], ["N", 0.5041, 0.3368, 0.0121], ["N", 0.6663, 0.6665, 0.0143], ["N", 0.8357, 0.0026, 0.0139], ["N", 0.6688, 0.1696, 0.0124], ["N", 0.8362, 0.5031, 0.0125], ["N", 0.0018, 0.8316, 0.0131], ["N", 0.0018, 0.334, 0.012], ["Ga", 0.1664, 0.667, 0.0521], ["Ga", 0.3331, 0.9996, 0.0521], ["Ga", 0.1677, 0.1677, 0.0526], ["Ga", 0.3335, 0.4997, 0.052], ["Ga", 0.4993, 0.8339, 0.0525], ["Ga", 0.5009, 0.3341, 0.0519], ["Ga", 0.6665, 0.6659, 0.053], ["Ga", 0.8339, 0.0011, 0.0529], ["Ga", 0.667, 0.1671, 0.052], ["Ga", 0.8339, 0.5004, 0.052], ["Ga", 0.0005, 0.8325, 0.0524], ["Ga", 0.0004, 0.3335, 0.0517], ["N", 0.0, 0.5, 0.0653], ["N", 0.1667, 0.8333, 0.0653], ["N", 0.0, 0.0, 0.0653], ["N", 0.1667, 0.3333, 0.0653], ["N", 0.3333, 0.6667, 0.0653], ["N", 0.3333, 0.1667, 0.0653], ["N", 0.5, 0.5, 0.0653], ["N", 0.6667, 0.8333, 0.0653], ["N", 0.5, 0.0, 0.0653], ["N", 0.6667, 0.3333, 0.0653], ["N", 0.8333, 0.6667, 0.0653], ["N", 0.8333, 0.1667, 0.0653], ["Ga", 0.0, 0.5, 0.1048], ["Ga", 0.1667, 0.8333, 0.1048], ["Ga", 0.0, 0.0, 0.1048], ["Ga", 0.1667, 0.3333, 0.1048], ["Ga", 0.3333, 0.6667, 0.1048], ["Ga", 0.3333, 0.1667, 0.1048], ["Ga", 0.5, 0.5, 0.1048], ["Ga", 0.6667, 0.8333, 0.1048], ["Ga", 0.5, 0.0, 0.1048], ["Ga", 0.6667, 0.3333, 0.1048], ["Ga", 0.8333, 0.6667, 0.1048], ["Ga", 0.8333, 0.1667, 0.1048], ["N", 0.1667, 0.6667, 0.1177], ["N", 0.3333, 1.0, 0.1177], ["N", 0.1667, 0.1667, 0.1177], ["N", 0.3333, 0.5, 0.1177], ["N", 0.5, 0.8333, 0.1177], ["N", 0.5, 0.3333, 0.1177], ["N", 0.6667, 0.6667, 0.1177], ["N", 0.8333, 1.0, 0.1177], ["N", 0.6667, 0.1667, 0.1177], ["N", 0.8333, 0.5, 0.1177], ["N", 0.0, 0.8333, 0.1177], ["N", 1.0, 0.3333, 0.1177], ["Ga", 0.1667, 0.6667, 0.1572], ["Ga", 0.3333, 1.0, 0.1572], ["Ga", 0.1667, 0.1667, 0.1572], ["Ga", 0.3333, 0.5, 0.1572], ["Ga", 0.5, 0.8333, 0.1572], ["Ga", 0.5, 0.3333, 0.1572], ["Ga", 0.6667, 0.6667, 0.1572], ["Ga", 0.8333, 1.0, 0.1572], ["Ga", 0.6667, 0.1667, 0.1572], ["Ga", 0.8333, 0.5, 0.1572], ["Ga", 0.0, 0.8333, 0.1572], ["Ga", 1.0, 0.3333, 0.1572], ["N", 0.0, 0.5, 0.1701], ["N", 0.1667, 0.8333, 0.1701], ["N", 0.0, 0.0, 0.1701], ["N", 0.1667, 0.3333, 0.1701], ["N", 0.3333, 0.6667, 0.1701], ["N", 0.3333, 0.1667, 0.1701], ["N", 0.5, 0.5, 0.1701], ["N", 0.6667, 0.8333, 0.1701], ["N", 0.5, 0.0, 0.1701], ["N", 0.6667, 0.3333, 0.1701], ["N", 0.8333, 0.6667, 0.1701], ["N", 0.8333, 0.1667, 0.1701], ["Ga", 0.0, 0.5, 0.2096], ["Ga", 0.1667, 0.8333, 0.2096], ["Ga", 0.0, 0.0, 0.2096], ["Ga", 0.1667, 0.3333, 0.2096], ["Ga", 0.3333, 0.6667, 0.2096], ["Ga", 0.3333, 0.1667, 0.2096], ["Ga", 0.5, 0.5, 0.2096], ["Ga", 0.6667, 0.8333, 0.2096], ["Ga", 0.5, 0.0, 0.2096], ["Ga", 0.6667, 0.3333, 0.2096], ["Ga", 0.8333, 0.6667, 0.2096], ["Ga", 0.8333, 0.1667, 0.2096], ["N", 0.1667, 0.6667, 0.2225], ["N", 0.3333, 1.0, 0.2225], ["N", 0.1667, 0.1667, 0.2225], ["N", 0.3333, 0.5, 0.2225], ["N", 0.5, 0.8333, 0.2225], ["N", 0.5, 0.3333, 0.2225], ["N", 0.6667, 0.6667, 0.2225], ["N", 0.8333, 1.0, 0.2225], ["N", 0.6667, 0.1667, 0.2225], ["N", 0.8333, 0.5, 0.2225], ["N", 0.0, 0.8333, 0.2225], ["N", 1.0, 0.3333, 0.2225], ["H", 0.3333, 1.0, 0.2431], ["H", 0.1667, 0.1667, 0.2431], ["H", 0.3333, 0.5, 0.2431], ["H", 0.5, 0.8333, 0.2431], ["H", 0.6667, 0.6667, 0.2431], ["H", 0.6667, 0.1667, 0.2431], ["H", 0.8333, 0.5, 0.2431], ["H", 0.0, 0.8333, 0.2431], ["H", 1.0, 0.3333, 0.2431], ["O", 0.1273, 0.063, 0.8485], ["Ti", 0.3352, 0.7276, 0.7186], ["O", 0.5534, 0.7653, 0.9205], ["O", 0.3355, 0.6608, 0.602], ["Zn", 0.572, 0.2798, 0.8251], ["O", 0.5186, 0.1392, 0.7071], ["Zn", 0.0644, 0.9877, 0.8847], ["Zn", 0.1686, 0.6643, 0.6186], ["Zn", 0.0, 0.3379, 0.6223], ["O", 0.9755, 0.9871, 0.6027], ["O", 0.4714, 0.6051, 0.6493], ["O", 0.244, 0.0771, 0.6957], ["O", 0.318, 0.1551, 0.6036], ["O", 0.127, 0.9332, 0.65], ["Zn", 0.4036, 0.7134, 0.6664], ["Zn", 0.7605, 0.8138, 0.7983], ["Ti", 0.2566, 0.3893, 0.6739], ["O", 0.9561, 0.6668, 0.9191], ["O", 0.664, 0.8286, 0.9662], ["Ti", 0.8588, 0.6731, 0.888], ["O", 0.0674, 0.7947, 0.8724], ["O", 0.9513, 0.9103, 0.6958], ["O", 0.6725, 0.5937, 0.9088], ["O", 0.823, 0.9196, 0.7676], ["Zn", 0.035, 0.493, 0.6769], ["Zn", 0.8493, 0.5248, 0.9467], ["Zn", 0.1651, 0.6617, 0.9438], ["Zn", 0.4859, 0.325, 0.6232], ["Zn", 0.3391, 0.0198, 0.7265], ["Zn", 0.5486, 0.2927, 0.7362], ["O", 0.4234, 0.3825, 0.696], ["Zn", 0.5654, 0.464, 0.7883], ["Ti", 0.8233, 0.4971, 0.6308], ["O", 0.0186, 0.5583, 0.7595], ["Zn", 0.1529, 0.7893, 0.6673], ["Zn", 0.8815, 0.3936, 0.7411], ["O", 0.6726, 0.0256, 0.6447], ["O", 0.8105, 0.3272, 0.6444], ["O", 0.3452, 0.1709, 0.9629], ["O", 0.5651, 0.5195, 0.7523], ["O", 0.3321, 0.6647, 0.963], ["O", 0.2866, 0.379, 0.7469], ["O", 0.161, 0.3335, 0.6023], ["Zn", 0.3152, 0.2227, 0.842], ["O", 0.8182, 0.1462, 0.9621], ["Zn", 0.1682, 0.1598, 0.9463], ["O", 0.7808, 0.0383, 0.6997], ["O", 0.0073, 0.001, 0.9658], ["O", 0.6324, 0.633, 0.814], ["Zn", 0.2717, 0.2482, 0.7779], ["Zn", 0.9521, 0.6545, 0.7792], ["Zn", 0.9332, 0.91, 0.7387], ["Ti", 0.8191, 0.9908, 0.6297], ["O", 0.3187, 0.5533, 0.6977], ["O", 0.3614, 0.1768, 0.7488], ["Zn", 0.3318, 0.4962, 0.948], ["O", 0.12, 0.2339, 0.6904], ["Zn", 0.233, 0.2109, 0.724], ["Ti", 0.4286, 0.5227, 0.7304], ["O", 0.8644, 0.2117, 0.7482], ["Zn", 0.4915, 0.4426, 0.8927], ["O", 0.3995, 0.4018, 0.859], ["Ti", 0.6587, 0.1721, 0.6292], ["O", 0.9957, 0.5007, 0.6038], ["O", 0.0057, 0.5174, 0.9623], ["O", 0.9812, 0.6092, 0.6508], ["O", 0.4824, 0.1761, 0.8553], ["O", 0.2639, 0.6935, 0.908], ["O", 0.9266, 0.7423, 0.8093], ["Zn", 0.6824, 0.1769, 0.9439], ["Zn", 0.7072, 0.8401, 0.857], ["O", 0.6723, 0.3308, 0.6038], ["O", 0.6714, 0.494, 0.6469], ["O", 0.6615, 0.8403, 0.6034], ["O", 0.0352, 0.1138, 0.7355], ["Zn", 0.4914, 0.5643, 0.8398], ["O", 0.8099, 0.6708, 0.9632], ["O", 0.8029, 0.9542, 0.8275], ["O", 0.4082, 0.295, 0.8065], ["O", 0.5117, 0.7169, 0.8644], ["Ti", 0.6885, 0.7056, 0.9383], ["O", 0.8652, 0.8296, 0.8706], ["O", 0.8346, 0.8583, 0.9248], ["Zn", 0.6147, 0.0469, 0.6966], ["O", 0.5012, 0.007, 0.9616], ["Zn", 0.3286, 0.0075, 0.943], ["O", 0.7934, 0.5385, 0.8643], ["Zn", 0.0095, 0.8478, 0.9413], ["O", 0.6833, 0.3464, 0.9611], ["Zn", 0.9933, 0.0789, 0.8241], ["Zn", 0.3281, 0.9967, 0.6232], ["Ti", 0.9335, 0.1893, 0.7159], ["Ti", 0.0825, 0.0374, 0.6757], ["Zn", 0.4354, 0.2117, 0.6803], ["Zn", 0.0231, 0.8536, 0.8391], ["Zn", 0.4897, 0.842, 0.618], ["O", 0.4147, 0.6708, 0.7436], ["Zn", 0.218, 0.8221, 0.8923], ["Zn", 0.0009, 0.8353, 0.6188], ["O", 0.5138, 0.5144, 0.9612], ["O", 0.4804, 0.2854, 0.9111], ["Zn", 0.7497, 0.8501, 0.6892], ["O", 0.4733, 0.8462, 0.6964], ["O", 0.173, 0.8368, 0.9607], ["O", 0.1668, 0.8325, 0.6024], ["O", 0.954, 0.3539, 0.7036], ["Zn", 0.9385, 0.1217, 0.771], ["O", 0.5, 0.168, 0.6459], ["O", 0.3756, 0.9885, 0.9058], ["Zn", 0.3347, 0.4929, 0.6194], ["O", 0.1466, 0.4425, 0.652], ["Zn", 0.5104, 0.3428, 0.9482], ["O", 0.9896, 0.095, 0.6477], ["O", 0.3155, 0.8014, 0.6449], ["O", 0.8332, 0.1628, 0.605], ["O", 0.1387, 0.0239, 0.9192], ["O", 0.1499, 0.6742, 0.6968], ["Zn", 0.5019, 0.8407, 0.9507], ["Zn", 0.0739, 0.6979, 0.7311], ["O", 0.1852, 0.3251, 0.9621], ["O", 0.5056, 0.0159, 0.6029], ["Zn", 0.5754, 0.5398, 0.6749], ["Zn", 0.7422, 0.6014, 0.73], ["O", 0.0937, 0.1878, 0.7951], ["O", 0.6661, 0.1798, 0.906], ["O", 0.3588, 0.4978, 0.9093], ["O", 0.6469, 0.6664, 0.7048], ["Zn", 0.6504, 0.6641, 0.6238], ["O", 0.8359, 0.6587, 0.6056], ["Zn", 0.8428, 0.9984, 0.9501], ["Ti", 0.5102, 0.1592, 0.8921], ["Zn", 0.1555, 0.1681, 0.6198], ["O", 0.768, 0.8327, 0.6488], ["Zn", 0.7787, 0.5741, 0.8275], ["O", 0.7038, 0.4168, 0.8033], ["O", 0.9298, 0.7378, 0.7432], ["O", 0.732, 0.4222, 0.7301], ["Ti", 0.4125, 0.6696, 0.8973], ["O", 0.3079, 0.3053, 0.6468], ["O", 0.5031, 0.4929, 0.6028], ["O", 0.2793, 0.8369, 0.7372]]}, "definitions": "The barrier for holes is the channel's valence edge less the insulator's, and that for electrons is the insulator's conduction edge less the channel's. By our own rule, the glass's valence edge passes over one filled level for every 20 anions, which in oxides usually puts it 0.2 to 0.7 eV under the highest, and with nitrogen can put it further. Its conduction edge passes over up to as many empty levels that are spread over fewer than ten atoms.", "run_times": ["r²SCAN and HSE06 on the channel's crystal (4 atoms): 11 s on 16 vCPUs (Intel Xeon).", "melt, quench and vibrations of the glass with PET-MAD, 6 runs (132 atoms): 2,173 to 2,420 s each on 4 vCPUs (AMD EPYC).", "r²SCAN relaxation of the glass in the DFT code, 6 runs (132 atoms): 250 to 1,624 s each on 16 vCPUs (AMD EPYC, Intel Xeon).", "levels of the glass in the DFT code, once with HSE06 and twice with dielectric-dependent PBE0, 6 runs (132 atoms): 538 to 2,288 s each on 16 vCPUs (AMD EPYC, Intel Xeon).", "melt and quench of the insulator on the channel with PET-MAD, 10 runs (309 atoms): 741 to 1,540 s each on 16 vCPUs (AMD EPYC, Intel Xeon).", "r²SCAN relaxation of the stack in the DFT code, 10 runs (399 atoms): 475 to 1,483 s each on 16 vCPUs (AMD EPYC, Intel Xeon)."]}